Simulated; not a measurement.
{"formula": "RbNa2In3Br6", "space_group": "C2/m", "property": "band gap", "method": {"name": "HSE06, without phonons or spin–orbit coupling, but for the values that name the coupling", "program": "dft", "known_error": "In our tests on 31 oxides and halides of Zn, Cd, Ga, In, Ge, Sn or Sb, HSE06's gap was nearly always narrower than the measured one, by 0.55 eV on average."}, "notes": ["Coordinates of k are in the reciprocal axes of the conventional cell."], "structure": {"cell": {"a": 19.851, "b": 4.458, "c": 9.126, "beta": 102.05}, "sites": [["Rb", "2a", 0, 0, 0], ["Na", "4i", 0.3236, 0, 0.6566], ["In", "2c", 0, 0, 0.5], ["In", "4i", 0.3365, 0, 0.1752], ["Br", "4i", 0.1749, 0, 0.5751], ["Br", "4i", 0.1839, 0, 0.1192], ["Br", "4i", 0.47, 0, 0.7291]], "relaxed_in": "r²SCAN+rVV10", "starting_structure": "a calculated one from the Alexandria database"}, "values": {"band_gap_eV": 3.17, "gap_type": "direct", "valence_top_at": "zone-boundary point k = (1, 0, −0.5)", "conduction_bottom_at": "zone-boundary point k = (1, 0, −0.5)", "least_direct_gap_eV": 3.17, "band_gap_with_spin_orbit_eV": 3.14}, "ground_state": {"method": "r²SCAN+rVV10", "program": "dft", "energy_above_hull_meV_per_atom": 61, "band_gap_eV": 2.7, "magnetic_order": "none"}, "notes_on_the_results": {"notes": ["The gap with spin–orbit coupling is HSE06's, less the 0.03 eV that the coupling takes from the gap in r²SCAN on this structure."]}, "run_times": {"this_property": ["HSE06 single point with band energies (12 atoms, 30 k-points, bands at 8 k-points): 19 s on 16 vCPUs (AMD EPYC).", "r²SCAN single point, 2 runs (12 atoms): 10 s (24 k-points) and 34 s (108 k-points) on 4 vCPUs (Intel Xeon).", "r²SCAN single point with band energies (12 atoms, 24 k-points, bands at 80 k-points): 10 s on 16 vCPUs (Intel Xeon).", "r²SCAN single point with band energies, 2 runs (12 atoms, 24 k-points): 22 s (bands at 37 k-points) and 22 s (bands at 17 k-points) on 4 vCPUs (Intel Xeon).", "r²SCAN+SOC single point with band energies (12 atoms, 24 k-points, with a search for the band edges over many further k-points): 20 s on 16 vCPUs (Intel Xeon).", "Together these used 19 vCPU-minutes.", "Of these, the runs added for a study of the band edges with spin–orbit coupling (methods run: r²SCAN, r²SCAN+SOC) used 14 vCPU-minutes.", "A calculation may also rest on runs that weren't added for it."]}}